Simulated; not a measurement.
{"series": "Guests making the same hops into vacancies of amorphous TaN, in which only the guest changes", "guest": "W", "host": "amorphous TaN", "what": "One W atom on a site of Ta, hopping into a vacancy of that site's element beside it. A real glass needn't diffuse by vacancies, which can close up, above all when it's warm.", "method": "Plane-wave PAW DFT in our DFT code, in neutral cells at the host's own lattice, with a Gaussian smearing of 0.1 eV and no vibrational terms. r²SCAN relaxed the atoms to about 0.025 eV/Å, and ran climbing-image elastic bands to 0.06, at the one k-point (¼, ¼, ¼) and without the program's default test that a top has only one unstable direction. Its energies are single points with a search for lower electronic states, on a shifted 2×2×2 mesh, with a smooth cutoff centred on 510 eV, and are extrapolated to no smearing. PBEsol and RPBE have the same structures, scaled to the host's volume in that functional, with no relaxation or search of their own, so a very low barrier can come out negative. They start from r²SCAN's state, or for a foreign guest from V to Ni afresh, with a moment on it.", "search": "The learned potential PET-MAD-S 1.6 tried 24 random vacancies, each with up to three of its nearest like atoms. 23 stayed open at both ends of a hop with a barrier, and each took its easiest such hop. r²SCAN ran 12 of them for the host's own atom, and these are among those that it confirmed. So they aren't a fair sample of all its sites, and probably favour that atom over a guest. A guest starts from that atom's band. The potential also relaxed three bowed paths for it, and r²SCAN ran the lowest that went another way, if that was about as low. Other neighbours' hops, and the vacancy's way back round the guest, weren't tried.", "definitions": "The substitution energy is that of exchanging a host atom for the guest, with both elements as reservoirs. It and the binding count from any lower state to which the host relaxed once its atom was put back (host_settled_by_eV). A vacancy's formation energy is against its own element too. The binding is positive where the guest makes the vacancy cheaper to form. The barrier is the path's top over its start. The activation over the host's own atom is the guest's barrier, less that atom's on the same hop and less the binding. An element's reference is its crystal, relaxed in each functional: body-centred cubic W; body-centred cubic Ta. A rate is (kT/h) exp(−barrier/kT), with that prefactor assumed, for a guest that is already at the start. It ignores the hop back, and so is no rate of diffusion. Neighbours lie within 0.45 Å of the sum of the two covalent radii. Charges and volumes are Bader's, and are null where the program warned of unstable basins at or beside the guest, and for Be, whose charges proved erratic. Moments are Hirshfeld's, and in a host that is otherwise no magnet a small one on the cell alone may be an artefact. atoms_near lists those within 3.6 Å of the guest, by their x, y and z from it in Å. band is at the one k-point, and gives each image's distance of the guest from its start in Å, and its energy in eV. Of the other bands, an unfinished one was usually stopped as too high, so its top is no saddle, and one to no well ends under 0.05 eV below its top. band's_warnings are the program's own codes. estimated_change_at_a_relaxed_volume_eV comes from the pressures and the bulk modulus, and isn't included in any value.", "lab_check": "This sort of host hasn't been checked. In metallic glasses, changes between guests in the main method's mean activation over the host's own atom missed those in measured activation energies of diffusion by 105% of their size.", "known_errors": "Sites differ, and one guest's barriers in one host scatter by a median 60% of their mean. A missed path leaves a barrier too high. Twice as many bowed paths from another seed moved 48 barriers by a mean of 0.000 eV (0.0% of their mean size). Going from the one k-point to the mesh moved 1309 barriers of voids and vacancies by a mean of 0.05 eV (5% of their mean size), and a 3×3×3 mesh then moved 16 voids' barriers by a mean of 0.02 eV (1% of their mean size). VASP's r²SCAN, on the same structures, differed from 23 barriers by a mean of 0.005 eV (0.5% of their mean size). The test of a top's order left 13 voids' barriers unchanged, 12 of them in metallic glasses. Three more, in trial cells of nitrides, gave no comparison, as the repeat found a lower start. No larger cell was tried.", "the_host": {"cells": "3 periodic cells with no surface, chosen from four or five for a low energy and no strong Bragg peak, though so small a cell can be partly ordered or demixed. Learned potentials quenched them from the melt (NEP89, under 1 GPa, at about 600 K/ps; PET-MAD-S 1.6 at about 300 K/ps), with springs to keep hot anions from pairing. The learned PET-MAD-S 1.6 annealed each briefly and kept whichever of 430 or more local disturbances, swaps of unlike atoms among them, lowered it, and r²SCAN relaxed it to about zero stress. Such a glass can still settle further, and a deposited film can be more porous, less pure or crystalline.", "atoms_in_a_cell": {"N": 56, "Ta": 56}, "in_r²SCAN_without_spin": {"density_g_cm3": 13.41, "one_cell's_rough_bulk_modulus_GPa": 250, "states_at_the_Fermi_level_per_eV_and_atom": 0.26, "mean_Bader_charges_e": {"N": -1.7, "Ta": 1.7}}}, "over_the_hops": {"on_Ta_sites": {"substitution_energy_eV": {"count": 4, "mean": {"r²SCAN": 1.65, "PBEsol": 1.49, "RPBE": 1.49}, "r²SCAN's_range": [1.3, 1.88], "r²SCAN's_standard_error": 0.13, "methods'_agreement_beyond_0.05_eV": {"on_each_member's_sign": {"agree": 4, "disagree": 0}, "on_each_pair's_order": {"agree": 5, "disagree": 0, "too_close_to_tell": 1}}}, "binding_to_the_vacancy_eV": {"count": 4, "mean": {"r²SCAN": -0.24, "PBEsol": -0.18, "RPBE": -0.22}, "r²SCAN's_range": [-0.35, -0.13], "r²SCAN's_standard_error": 0.05, "methods'_agreement_beyond_0.05_eV": {"on_each_member's_sign": {"agree": 3, "disagree": 0, "too_close_to_tell": 1}, "on_each_pair's_order": {"agree": 5, "disagree": 0, "too_close_to_tell": 1}}}, "barrier_eV": {"count": 4, "mean": {"PBEsol": 1.46, "RPBE": 1.37}, "r²SCAN's_range": [0.85], "r²SCAN's_standard_error": 0.35, "methods'_agreement_beyond_0.05_eV": {"on_each_member's_sign": {"agree": 4, "disagree": 0}, "on_each_pair's_order": {"agree": 5, "disagree": 0, "too_close_to_tell": 1}}}, "activation_over_the_host's_own_atom_eV": {"count": 4, "mean": {"PBEsol": 0.02, "RPBE": 0.07}, "r²SCAN's_range": [-0.26], "r²SCAN's_standard_error": 0.17, "methods'_agreement_beyond_0.05_eV": {"on_each_member's_sign": {"agree": 3, "disagree": 0, "too_close_to_tell": 1}, "on_each_pair's_order": {"agree": 5, "disagree": 1}}}}}, "hops": [{"hop": 1, "cell": 1, "between_sites_of": "Ta", "doubts": ["Some of these results are doubtful; see the notes after them."], "barrier_eV": {"r²SCAN": 0.85, "PBEsol": 0.68, "RPBE": 0.82}, "end_over_start_eV": {"r²SCAN": -0.16, "PBEsol": 0.05, "RPBE": -0.24}, "substitution_energy_eV": {"r²SCAN": 1.78, "PBEsol": 1.56, "RPBE": 1.58}, "binding_to_the_vacancy_eV": {"r²SCAN": -0.35, "PBEsol": -0.36, "RPBE": -0.36}, "activation_over_the_host's_own_atom_eV": {"r²SCAN": -0.06, "PBEsol": -0.28, "RPBE": -0.07}, "barrier_of_the_host's_own_atom_eV": {"r²SCAN": 1.26, "PBEsol": 1.33, "RPBE": 1.25}, "vacancy's_formation_energy_with_no_guest_eV": {"r²SCAN": 1.42, "PBEsol": 1.67, "RPBE": 1.04}, "log10_of_the_hop's_rate_per_s": {"100 °C": {"r²SCAN": 1.4, "PBEsol": 3.7, "RPBE": 1.8, "spread": 2.3}, "400 °C": {"r²SCAN": 6.8, "PBEsol": 8.0, "RPBE": 7.0, "spread": 1.2}}, "in_r²SCAN": {"with_no_vacancy": {"distance_from_the_site_Å": 0.1, "neighbours": {"N": {"count": 5, "shortest_Å": 2.04, "mean_Å": 2.17}, "Ta": {"count": 11, "shortest_Å": 2.79, "mean_Å": 3.18}}, "charge_e": 1.32, "volume_Å³": 13.7, "moment_μB": 0.0}, "at_the_start": {"neighbours": {"N": {"count": 5, "shortest_Å": 2.02, "mean_Å": 2.13}, "Ta": {"count": 10, "shortest_Å": 2.82, "mean_Å": 3.21}}, "charge_e": 1.61, "volume_Å³": 13.7, "moment_μB": 0.0}, "at_the_top": {"neighbours": {"N": {"count": 6, "shortest_Å": 1.96, "mean_Å": 2.21}, "Ta": {"count": 9, "shortest_Å": 2.9, "mean_Å": 3.19}}, "charge_e": 1.79, "volume_Å³": 12.6, "moment_μB": 0.0}, "moving_most_across_the_top": "Ta, 3.3 Å from the guest", "at_the_end": {"neighbours": {"N": {"count": 4, "shortest_Å": 2.0, "mean_Å": 2.08}, "Ta": {"count": 8, "shortest_Å": 2.69, "mean_Å": 3.15}}, "charge_e": 1.28, "volume_Å³": 16.5, "moment_μB": 0.0}, "jump_Å": 2.91, "neighbours_left_behind": 11, "other_atoms_that_moved_over_1_Å": [], "band": [[0.0, 0.0], [0.1, 0.66], [0.2, 0.87], [0.4, 0.7], [1.2, 0.04], [1.4, -0.91], [1.6, 0.06], [1.9, 0.17], [1.9, 0.39], [2.6, 0.24], [2.9, -0.09]], "band's_warnings": ["neb_end_point"], "moved_with_spin": false, "rise_in_the_cell's_pressure_from_start_to_top_GPa": -0.99, "estimated_change_at_a_relaxed_volume_eV": {"barrier": -0.04}}, "notes_on_the_results": {"doubts": ["Between its ends the band dips 0.8 eV below both, so the barrier isn't that of leaving the lowest state on the way."]}}, {"hop": 2, "cell": 2, "between_sites_of": "Ta", "barrier_eV": {"r²SCAN": 1.24, "PBEsol": 1.35, "RPBE": 1.37}, "end_over_start_eV": {"r²SCAN": -0.25, "PBEsol": -0.36, "RPBE": -0.05}, "substitution_energy_eV": {"r²SCAN": 1.88, "PBEsol": 1.67, "RPBE": 1.7}, "binding_to_the_vacancy_eV": {"r²SCAN": -0.13, "PBEsol": -0.04, "RPBE": -0.13}, "activation_over_the_host's_own_atom_eV": {"r²SCAN": -0.26, "PBEsol": -0.22, "RPBE": -0.18}, "barrier_of_the_host's_own_atom_eV": {"r²SCAN": 1.63, "RPBE": 1.68}, "vacancy's_formation_energy_with_no_guest_eV": {"r²SCAN": 2.39, "PBEsol": 2.97, "RPBE": 1.88}, "log10_of_the_hop's_rate_per_s": {"100 °C": {"r²SCAN": -3.9, "PBEsol": -5.4, "RPBE": -5.6, "spread": 1.7}, "400 °C": {"r²SCAN": 3.9, "PBEsol": 3.0, "RPBE": 2.9, "spread": 1.0}}, "in_r²SCAN": {"with_no_vacancy": {"distance_from_the_site_Å": 0.1, "neighbours": {"N": {"count": 5, "shortest_Å": 1.94, "mean_Å": 2.09}, "Ta": {"count": 9, "shortest_Å": 2.93, "mean_Å": 3.11}}, "charge_e": 1.68, "volume_Å³": 12.5, "moment_μB": 0.0}, "at_the_start": {"neighbours": {"N": {"count": 5, "shortest_Å": 1.94, "mean_Å": 2.08}, "Ta": {"count": 8, "shortest_Å": 2.92, "mean_Å": 3.12}}, "charge_e": 1.78, "volume_Å³": 13.0, "moment_μB": 0.0, "atoms_near": "N 1.24 -0.66 -1.34; N -1.66 0.81 -0.70; N 1.65 0.71 1.00; N -1.06 -1.87 -0.13; N -0.80 0.51 2.09; Ta 0.48 2.23 1.82; Ta -1.58 -1.45 2.07; Ta -0.99 2.76 -0.54; N 2.17 -2.00 0.67; Ta 1.73 -0.94 2.40; Ta 3.18 -0.28 -0.09; Ta 0.51 -3.12 0.67; Ta -2.67 1.31 1.28; Ta -0.45 -2.50 -2.11; N 0.91 3.39 0.05; N -3.29 -0.84 0.98"}, "at_the_top": {"neighbours": {"N": {"count": 3, "shortest_Å": 1.9, "mean_Å": 1.93}, "Ta": {"count": 7, "shortest_Å": 2.8, "mean_Å": 3.27}}, "charge_e": 1.68, "volume_Å³": 15.6, "moment_μB": 0.5, "cell's_moment_μB": 0.5, "moment's_size_in_each_method_μB": {"r²SCAN": 0.5, "PBEsol": 0.0, "RPBE": 0.1}, "atoms_near": "N 1.47 -1.13 0.43; N -1.38 0.36 1.31; N 0.91 1.34 -1.08; Ta -0.24 -2.78 -0.19; N -2.56 -0.33 -1.20; Ta -0.87 2.39 1.54; N 0.81 -2.30 -1.92; Ta -3.06 0.98 0.24; N -0.10 -0.18 -3.31; N -0.86 -2.77 1.77; Ta 2.66 -1.89 -1.04; Ta 1.41 3.13 -0.15; N 1.95 0.28 2.84; Ta 2.81 1.11 -1.72; Ta 0.25 2.02 -2.89"}, "moving_most_across_the_top": "the guest", "at_the_end": {"neighbours": {"N": {"count": 6, "shortest_Å": 2.04, "mean_Å": 2.16}, "Ta": {"count": 8, "shortest_Å": 3.05, "mean_Å": 3.22}}, "charge_e": 1.99, "volume_Å³": 12.5, "moment_μB": 0.0}, "jump_Å": 2.81, "neighbours_left_behind": 9, "other_atoms_that_moved_over_1_Å": [], "band": [[0.0, 0.0], [0.4, 0.62], [0.6, 0.55], [1.2, 0.52], [1.5, 0.7], [1.7, 0.15], [1.6, 0.53], [2.0, 1.33], [2.7, 0.66], [2.8, 0.56], [2.8, -0.13]], "moved_with_spin": false, "rise_in_the_cell's_pressure_from_start_to_top_GPa": -0.45, "estimated_change_at_a_relaxed_volume_eV": {"barrier": 0.0}}}, {"hop": 3, "cell": 2, "between_sites_of": "Ta", "doubts": ["Some of these results are doubtful; see the notes after them."], "barrier_eV": {"r²SCAN": 1.23, "PBEsol": 1.22, "RPBE": 1.04}, "substitution_energy_eV": {"r²SCAN": 1.64, "PBEsol": 1.55, "RPBE": 1.51}, "binding_to_the_vacancy_eV": {"r²SCAN": -0.19, "PBEsol": -0.07, "RPBE": -0.14}, "activation_over_the_host's_own_atom_eV": {"r²SCAN": 0.21, "PBEsol": 0.01, "RPBE": 0.09}, "barrier_of_the_host's_own_atom_eV": {"r²SCAN": 1.21, "PBEsol": 1.28, "RPBE": 1.1}, "vacancy's_formation_energy_with_no_guest_eV": {"r²SCAN": 2.35, "PBEsol": 2.76, "RPBE": 1.87}, "log10_of_the_hop's_rate_per_s": {"100 °C": {"r²SCAN": -3.7, "PBEsol": -3.6, "RPBE": -1.2, "spread": 2.5}, "400 °C": {"r²SCAN": 4.0, "PBEsol": 4.0, "RPBE": 5.3, "spread": 1.3}}, "in_r²SCAN": {"with_no_vacancy": {"distance_from_the_site_Å": 0.1, "neighbours": {"N": {"count": 6, "shortest_Å": 2.05, "mean_Å": 2.18}, "Ta": {"count": 9, "shortest_Å": 2.8, "mean_Å": 3.04}}, "charge_e": 1.52, "volume_Å³": 12.4, "moment_μB": 0.0}, "at_the_start": {"neighbours": {"N": {"count": 6, "shortest_Å": 2.01, "mean_Å": 2.16}, "Ta": {"count": 8, "shortest_Å": 2.82, "mean_Å": 3.05}}, "charge_e": 1.73, "volume_Å³": 12.1, "moment_μB": 0.0}, "at_the_top": {"neighbours": {"N": {"count": 4, "shortest_Å": 1.87, "mean_Å": 2.13}, "Ta": {"count": 8, "shortest_Å": 2.73, "mean_Å": 3.22}}, "charge_e": 1.63, "volume_Å³": 14.7, "moment_μB": 0.0}, "moving_most_across_the_top": "the guest", "jump_Å": 2.69, "neighbours_left_behind": 9, "other_atoms_that_moved_over_1_Å": [], "band": [[0.0, 0.0], [0.2], [0.9, 1.22], [1.8, -0.16], [2.2, -0.55], [2.3, -0.52], [2.6, -0.47], [2.6, -0.15], [2.4, -0.03], [2.7, 0.21]], "band's_warnings": ["neb_end_point"], "moved_with_spin": false, "rise_in_the_cell's_pressure_from_start_to_top_GPa": 0.82, "estimated_change_at_a_relaxed_volume_eV": {"barrier": -0.01}}, "notes_on_the_results": {"doubts": ["Between its ends the band dips 0.6 eV below both, so the barrier isn't that of leaving the lowest state on the way."]}}, {"hop": 4, "cell": 3, "between_sites_of": "Ta", "barrier_eV": {"PBEsol": 2.6, "RPBE": 2.23}, "end_over_start_eV": {"r²SCAN": -2.09, "PBEsol": -1.77, "RPBE": -1.93}, "substitution_energy_eV": {"r²SCAN": 1.3, "PBEsol": 1.17, "RPBE": 1.18}, "binding_to_the_vacancy_eV": {"r²SCAN": -0.3, "PBEsol": -0.23, "RPBE": -0.23}, "activation_over_the_host's_own_atom_eV": {"PBEsol": 0.55, "RPBE": 0.44}, "barrier_of_the_host's_own_atom_eV": {"r²SCAN": 2.21, "PBEsol": 2.28, "RPBE": 2.02}, "vacancy's_formation_energy_with_no_guest_eV": {"PBEsol": 2.16, "RPBE": 1.32}, "log10_of_the_hop's_rate_per_s": {"100 °C": {"r²SCAN": -20.3, "PBEsol": -22.2, "RPBE": -17.3, "spread": 4.9}, "400 °C": {"r²SCAN": -5.2, "PBEsol": -6.3, "RPBE": -3.6, "spread": 2.7}}, "in_r²SCAN": {"with_no_vacancy": {"distance_from_the_site_Å": 0.1, "neighbours": {"N": {"count": 5, "shortest_Å": 2.11, "mean_Å": 2.22}, "Ta": {"count": 12, "shortest_Å": 2.75, "mean_Å": 3.17}}, "charge_e": 0.91, "volume_Å³": 15.3, "moment_μB": 0.0}, "at_the_start": {"neighbours": {"N": {"count": 5, "shortest_Å": 2.1, "mean_Å": 2.19}, "Ta": {"count": 11, "shortest_Å": 2.8, "mean_Å": 3.21}}, "charge_e": 1.24, "volume_Å³": 15.6, "moment_μB": 0.0}, "at_the_top": {"neighbours": {"N": {"count": 4, "shortest_Å": 1.97, "mean_Å": 2.11}, "Ta": {"count": 7, "shortest_Å": 2.92, "mean_Å": 3.17}}, "charge_e": 1.61, "volume_Å³": 15.5, "moment_μB": 0.0}, "moving_most_across_the_top": "the guest", "at_the_end": {"neighbours": {"N": {"count": 5, "shortest_Å": 2.1, "mean_Å": 2.18}, "Ta": {"count": 9, "shortest_Å": 2.78, "mean_Å": 3.14}}, "charge_e": 1.17, "volume_Å³": 15.5, "moment_μB": 0.0}, "jump_Å": 2.76, "neighbours_left_behind": 11, "other_atoms_that_moved_over_1_Å": ["N 1.1"], "band": [[0.0, 0.0], [0.6, 0.49], [0.7, 0.99], [1.3, 2.61], [1.6, 2.52], [2.4, 1.33], [2.6, 0.4], [2.6, 0.35], [2.7, -0.3], [2.8, -1.96], [2.8, -1.83]], "band's_warnings": ["neb_end_point"], "moved_with_spin": false, "rise_in_the_cell's_pressure_from_start_to_top_GPa": 1.05, "estimated_change_at_a_relaxed_volume_eV": {"barrier": 0.01}}, "notes_on_the_results": {"doubts": ["At the end, a host atom lies over 1 Å from its place in the hop of the host's own atom."]}}], "run_times": ["r²SCAN relaxations and elastic bands in our DFT code, for a hop into a vacancy, 4 runs (111 atoms): 43 to 79 s each on one H200.", "searches for lower electronic states, and single points in r²SCAN, PBEsol and RPBE, in our DFT code, 9 runs (111 to 112 atoms): 43 to 142 s each on one H200.", "a search for paths on the learned potential PET-MAD-S 1.6, 4 runs (111 atoms): 1,351 to 1,454 s each on 4 vCPUs (AMD EPYC).", "r²SCAN relaxations and elastic bands in our DFT code, for a hop into a vacancy, 4 runs (111 atoms): 1,266 to 1,643 s each on 16 vCPUs (AMD EPYC).", "r²SCAN relaxations in our DFT code, of a guest on the host's site, 4 runs (112 atoms): 190 to 250 s each on 8 vCPUs (AMD EPYC).", "searches for lower electronic states, and single points in r²SCAN, PBEsol and RPBE, in our DFT code, 4 runs (112 atoms): 1,298 to 1,837 s each on 16 vCPUs (AMD EPYC).", "r²SCAN relaxation of an element's crystal in our DFT code, 2 runs (1 atoms): 9 to 11 s each on 8 vCPUs (AMD EPYC).", "PBEsol relaxation of an element's crystal in our DFT code, 2 runs (1 atoms): 7 to 8 s each on 8 vCPUs (AMD EPYC).", "RPBE relaxation of an element's crystal in our DFT code, 2 runs (1 atoms): 8 to 9 s each on 8 vCPUs (AMD EPYC).", "searches for lower electronic states, and single points in r²SCAN, PBEsol and RPBE, in our DFT code, 2 runs (112 atoms): 44 s each on one H100."]}